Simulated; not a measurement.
{"formula": "ZnBeSe2", "space_group": "Cm", "property": "effective masses", "method": {"name": "r²SCAN without spin–orbit coupling or phonons, as the bare bands' conductivity masses, averaged over each edge's carriers at 300 K", "program": "The DFT code and BoltzTraP2 26.3.1", "known_error": "In our tests against HSE06 with spin–orbit coupling, r²SCAN's mean masses were 8% off for the electrons of 12 semiconductors and 13% off for the holes of nine, which were mostly too light."}, "notes": ["A carrier's mass is the harmonic mean over directions.", "The distance to the next band is the least at one k-point, among the states within 0.1 eV of the edge.", "The remaining notes are on the crystal's structure and ground state.", "The gap in r²SCAN is typically 20 to 30% too narrow, by our tests."], "values": {"electron_mass_mₑ": 0.22, "electron_masses_by_direction_mₑ": {"at 3° from c": 0.21, "along b": 0.22, "at 3° from the normal to the bc plane": 0.24}, "electron_density_of_states_mass_mₑ": 0.22, "effective_density_of_conduction_states_at_300_K_per_cm3": 2.7e+18, "conduction_bottom_at": "Γ", "distance_to_the_next_conduction_band_eV": 0.38, "hole_mass_mₑ": 0.5, "hole_masses_by_direction_mₑ": {"along b": 0.23, "at 25° from the normal to the ab plane": 0.71, "along [10−1]": 3.8}, "hole_density_of_states_mass_mₑ": 0.84, "effective_density_of_valence_states_at_300_K_per_cm3": 1.9e+19, "valence_top_at": "Γ", "distance_to_the_next_valence_band_eV": 0.07}, "structure": {"cell": {"a": 12.651, "b": 3.815, "c": 6.663, "beta": 99.62}, "sites": [["Zn", "2a", 0, 0, 0], ["Zn", "2a", 0.244, 0, 0.7361], ["Be", "2a", 0.4933, 0, 0.4861], ["Be", "2a", 0.7489, 0, 0.2486], ["Se", "2a", 0.1955, 0, 0.0757], ["Se", "2a", 0.4391, 0, 0.7872], ["Se", "2a", 0.6731, 0, 0.5305], ["Se", "2a", 0.9292, 0, 0.3205]], "relaxed_in": "r²SCAN", "starting_structure": "a calculated one from the Alexandria database"}, "ground_state": {"method": "r²SCAN", "program": "dft", "energy_above_hull_meV_per_atom": 19, "magnetic_order": "none"}, "run_times": {"this_property": ["r²SCAN single point with band energies (8 atoms, 72 k-points, bands at 112 k-points): 29 s on 4 vCPUs (AMD EPYC).", "r²SCAN single point with band energies, 4 runs (8 atoms, 72 k-points): from 12 s (bands at 288 k-points) to 14 s (bands at 259 k-points) on 16 vCPUs (AMD EPYC), summing to 51 s.", "BoltzTraP2, band interpolation and Boltzmann transport (8 atoms, 5 bands, 627 irreducible k-points): 11 s on 4 vCPUs (AMD EPYC).", "Together these used 16 vCPU-minutes."]}}